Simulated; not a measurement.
{"formula": "SrCaSiO4", "space_group": "P2_1/m", "property": "elastic stiffness", "method": {"name": "r²SCAN, from the stresses under strains of about 1% with the atoms relaxed, at 0 K", "program": "dft", "known_error": "In our tests of r²SCAN on semiconductors and insulators without moments, the bulk modulus was typically 6% from the measured one (167 crystals), and the shear modulus 4%, mostly too high (57)."}, "notes": ["The constants are the independent ones, in Voigt's notation, with x along a and y in the plane of a and b.", "The first three moduli are a polycrystal's, as Hill's means of Reuss's and Voigt's bounds, and they give the sound speeds and the Debye temperature. The hydrostatic bulk modulus is a single crystal's, in the limit of zero pressure. The minimum conductivity is Cahill's estimate of what vibrations alone would carry in the same solid fully disordered, at high temperature, and isn't the crystal's.", "An elastically stable crystal can still have unstable vibrations.", "The remaining notes are on the crystal's structure and ground state.", "The gap in r²SCAN is typically 20 to 30% too narrow, by our tests."], "caution": "Some of these results are doubtful; see the notes after them.", "values": {"bulk_modulus_GPa": 75.3, "shear_modulus_GPa": 32.9, "young_modulus_GPa": 86.2, "poisson_ratio": 0.31, "elastically_stable": true, "elastic_constants_GPa": {"C11": 148, "C12": 34.8, "C13": 65.6, "C22": 105, "C23": 42.4, "C33": 181, "C44": 27.5, "C55": 52.8, "C66": 16.9, "C15": -32.5, "C25": -2.3, "C35": -5.1, "C46": -9.3}, "density_g_per_cm3": 3.74, "hydrostatic_bulk_modulus_GPa": 70.6, "bulk_modulus_bounds_GPa": [70.6, 80.0], "shear_modulus_bounds_GPa": [26.9, 38.9], "universal_anisotropy_index": 2.4, "bulk_over_shear_modulus": 2.29, "young_moduli_along_x_y_z_GPa": [103, 92.0, 143], "linear_compressibilities_along_x_y_z_per_TPa": [4.89, 7.07, 2.19], "longitudinal_sound_speed_km_per_s": 5.64, "transverse_sound_speed_km_per_s": 2.97, "mean_sound_speed_km_per_s": 3.32, "debye_temperature_K": 410, "minimum_lattice_thermal_conductivity_W_per_m_K": 1.1}, "measured": ["Measured on CaSrSiO4 (α'L, Pna21): density 3.946 g/cm³ (X-ray density)."], "structure": {"cell": {"a": 5.452, "b": 5.612, "c": 6.728, "beta": 108.6}, "sites": [["Sr", "2e", 0.2064, 0.25, 0.4281], ["Ca", "2e", 0.3057, 0.25, 0.9668], ["Si", "2e", 0.746, 0.25, 0.8111], ["O", "2e", 0.9177, 0.25, 0.0575], ["O", "2e", 0.9356, 0.25, 0.6655], ["O", "4f", 0.4523, 0.522, 0.2397]], "relaxed_in": "r²SCAN", "starting_structure": "a calculated one from the Alexandria database"}, "ground_state": {"method": "r²SCAN", "program": "dft", "energy_above_hull_meV_per_atom": 48, "magnetic_order": "none"}, "notes_on_the_results": {"notes": ["The crystal is so anisotropic that its polycrystal's shear modulus, and what follows from that, is only a rough guide.", "The remaining notes are on the crystal's structure and ground state.", "Another structure of this formula, one from the Materials Project in space group Pna2_1, lies 44 meV per atom below the crystal."]}, "run_times": {"this_property": ["r²SCAN relaxation in a fixed cell for the elastic constants, 9 runs (14 atoms, 96 k-points): from 7 s (2 steps) to 16 s (5 steps) on 16 vCPUs (AMD EPYC), summing to 1.9 min."]}}